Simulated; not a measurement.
{"formula": "TiPt9In2", "space_group": "P4/mmm", "property": "orbital make-up of the electronic states", "method": {"name": "r²SCAN, with Löwdin's projections of the states", "program": "our DFT code", "known_error": "In our tests on 61 crystals, our DFT code and VASP agreed within 0.05 eV on a centre and 1 point on a share nine times in ten, but another choice of orbitals often changes a share by 10 to 60% of itself, and typically moves a centre by 0.1 eV, or by 0.3 for an early metal's d and 0.7 for a metal's p."}, "notes": ["Our DFT code projects the states on free atoms' orbitals, made orthogonal by Löwdin's method, and our own script averages over energy, so counts and shares are approximate.", "A shell's centre is the mean energy of the middle 80% of its filled states, over all its element's atoms, and its marks are the means around their 10% and 90% points. Its count includes its share of the bonds, so a formally empty shell has one too.", "Energies are from the Fermi level, and states are counted down to −12 eV, or −17 for Ti 3d, In 5s and In 5p. A shell may have gaps between its marks, so its centre is a mean and needn't be a level. Weight in a distant band can pull a mark far out, and the centre too.", "Densities of states are of both spins, and are converged to about 5%, except beside narrow peaks and in dips. Those at the Fermi level are averaged over about 0.1 eV, so beside a steep edge they take in its tail.", "The rest of the states lies in shells that aren't named, such as most elements' outer s, or in no orbital, as between the atoms. Most metals' empty p shells aren't projected on, so their neighbours' counts and shares take in part of that weight.", "These states are calculated without spin–orbit coupling, which would split In 5p and Pt 5d."], "values": {"filled_shells": {"Ti 3d": {"electrons_per_atom": 2.7, "centre_eV": -3.01, "lower_mark_eV": -6.0, "upper_mark_eV": -0.7}, "Pt 5d": {"electrons_per_atom": 9.0, "centre_eV": -3.37, "lower_mark_eV": -5.8, "upper_mark_eV": -1.1}, "In 5s": {"electrons_per_atom": 1.2, "centre_eV": -6.34, "lower_mark_eV": -9.2, "upper_mark_eV": -0.8}, "In 5p": {"electrons_per_atom": 2.1, "centre_eV": -4.76, "lower_mark_eV": -7.7, "upper_mark_eV": -1.6}}, "states_at_the_fermi_level_per_eV_per_atom": 0.58, "mean_states_per_eV_per_atom_in_ranges_from_the_fermi_level": {"−1.5 to 0 eV": 0.84, "−0.3 to 0 eV": 0.71, "0 to 0.3 eV": 0.42, "0 to 1.5 eV": 0.49}, "shares_at_the_fermi_level_percent": {"Pt 5d": 88, "Ti 3d": 3, "In 5p": 2, "In 5s": 2, "the rest": 6}, "states_at_the_fermi_level_per_eV_per_atom_of_its_element": {"Ti 3d": 0.23, "Pt 5d": 0.68, "In 5s": 0.055, "In 5p": 0.057}}, "structure": {"cell": {"a": 3.982, "c": 11.945}, "sites": [["Ti", "1a", 0, 0, 0], ["Pt", "1c", 0.5, 0.5, 0], ["Pt", "2e", 0, 0.5, 0.5], ["Pt", "2h", 0.5, 0.5, 0.3291], ["Pt", "4i", 0, 0.5, 0.157], ["In", "2g", 0, 0, 0.3322]], "relaxed_in": "r²SCAN", "starting_structure": "a calculated one from the Alexandria database"}, "ground_state": {"method": "r²SCAN", "program": "our DFT code", "energy_above_hull_meV_per_atom": 0, "magnetic_order": "none"}, "notes_on_the_results": {"notes": ["Within 1.5 eV of the Fermi level the density of states, per eV and atom and averaged over about 0.1 eV, is highest (1.29) at the lower end of that range. Within 1.5 eV of the Fermi level it is lowest (0.086) at +0.65 eV."]}, "run_times": {"this_property": ["Our DFT code, r²SCAN single point with density of states (12 atoms, 243 k-points, 1,734-point k-mesh for the density of states): 23 s on 16 vCPUs (AMD EPYC)."]}}